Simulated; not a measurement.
{"film": "amorphous In–Ga–Zn oxide (In:Ga:Zn = 1:4:1)", "defect": "one H in an oxygen vacancy", "method": "Plane-wave PAW DFT in VASP 6.6.1, with the potentials In_d, Ga_d_GW, Zn, O and H, at 450 eV, in a periodic amorphous cell of about 72 metal atoms, made self-consistent at the one k-point (¼, ¼, ¼). Each run begins with a rough one in PBEsol, which in a charged cell gives a BRMIX warning, as it starts from neutral atoms. Every run is a single point at a structure that r²SCAN relaxed in our DFT code, in a cell that a learned potential had quenched. A defect's structure is a minimum from a search about one site. It needn't be the lowest there, nor its charge the stable one. The cell has one defect for about 100 O, and a uniform background cancels any charge. Its O are matched to the perfect film's by the least movement, which also names any vacant site, and a distance from the defect is from the nearest of that site and its H. r²SCAN and LAK are meta-GGAs, and HSE06 is a screened hybrid. A quadrupole coupling, as NMR sees it, is C_Q = eQV_zz/h, where V_zz is the largest principal value in size of the electric field gradient at the nucleus, with the atoms at rest and no spin. η is that tensor's asymmetry, from 0 to 1, and near 1 the sign of C_Q means little. Q is 2.85783 for ²H, −25.58 for ¹⁷O, 772 for ¹¹⁵In, 107 for ⁷¹Ga and 122 for ⁶⁷Zn, in mb (Pyykkö, Mol. Phys. 116, 1328, 2018), the last good to 8%. The cores are frozen, so their polarisation is left out. The atoms described are any H, any hydroxyl's O, the nearest metal to any H on metal and, where electrons are trapped, the nearby metal or pair of metals whose spheres gain most s electrons in r²SCAN. Beside an H, those must also match the metals that hold the electrons in our DFT code. If that leaves no O or no metal, the most changed one is added, which is that within 4 Å whose 1s level the defect moves most, up or down. In, Ga and Zn count as bonded to O within 2.65, 2.35 and 2.5 Å, and to H within 2.45, 2.2 and 2.25, and H to O within 1.3.", "film's_making": "The film is modelled by 8 cubic, periodic and stoichiometric cells of 174 atoms, with no surface and no hydrogen of their own. A learned potential cooled each from a melt, at 10 K/ps from 1,900 to 700 K, at no pressure. r²SCAN relaxed the cells to zero pressure, though a cube keeps a shear stress of about 1 GPa, and aged them: it put a vacancy (neutral, and +2) or a proton at each O, or a hydride beside each metal atom, relaxed, undid that and relaxed again, and kept any form that was over 0.04 eV lower with no O–O or metal–metal bond. A wider search can still find lower ones. A sputtered or ALD film isn't made so, and its structure may differ.", "known_errors": "Against PySCF's r²SCAN with all electrons in 11 small molecules, the gradients at In, Ga and Zn were on average 10 to 12% too small with the usual potentials, and 2 to 4% with semicore ones, which free the next s and p shells. With either they were about 4% too small at O, and 3% too large at H. In four cells of amorphous InGaZnO₄, semicore potentials raised In's by 10%, Ga's by 9% and Zn's by 4%. No value here is corrected for that. In five defects' cells with the usual potentials, a cutoff of 600 eV or four k-points moved an element's in r²SCAN by under 1% on average. No larger cell was tried, and no second code has repeated a film.", "lab_check": "Against seven measured couplings of Zn, Ga and O in crystalline oxides and hydroxides, r²SCAN's median miss was 20%, which misses our bar of 15%, LAK's 20% and HSE06's 18%. r²SCAN's were 20 to 26% too small at three Ga, 43% at the one Zn, and up to 17% too large at three O. With semicore potentials, which we tried afterwards, its median miss was 18%. We found none at In or H, or in a film.", "series": "Quadrupole couplings: single H atoms in oxygen vacancies in amorphous In–Ga–Zn oxide (In:Ga:Zn = 1:4:1)", "cell": {"name": "cell 7, site 161", "atoms_with_no_defect": "In12 Ga48 Zn12 O102", "side_Å": 12.89, "film's_density_g/cm³": 5.53}, "charge": "−1", "hydrogen_is": "H on metal", "metals_about_the_vacant_site_in_the_perfect_film": "InGaZn2", "atoms_within_4_Å_of_the_defect_or_described_below,_by_their_numbers_in_this_cell,_xyz_in_Å": "the vacant site: -0.47 -0.19 0.34; H 173: 0.00 0.00 0.00; Zn 62: 0.45 1.24 1.27; Zn 71: -1.99 0.91 -0.27; In 10: 0.85 -1.70 -0.65; O 102: -2.36 -0.48 1.16; Ga 35: -0.82 -1.28 2.20; O 152: 0.64 -2.16 1.34; O 124: 0.32 0.06 2.83; O 141: -0.86 2.52 0.36; O 94: -1.86 0.01 -2.02; O 110: 0.86 1.79 -2.01; O 85: 2.65 -0.52 -1.03; O 101: 2.17 1.80 0.63; Ga 20: 2.45 1.31 -1.17; O 139: 0.85 -1.18 -2.76; In 3: -0.35 0.52 -3.32; Ga 53: -0.07 3.18 -1.20; O 162: -0.57 -3.06 -1.53; Ga 23: -3.51 -1.81 0.33; O 136: -2.08 -0.47 3.67; Ga 33: -3.37 0.62 2.62; O 119: -2.54 -3.34 0.62; O 93: 2.97 -0.63 2.31; O 157: -1.11 -2.96 3.00; Ga 16: -1.00 3.13 2.31; O 90: -3.38 2.05 -0.97; Ga 50: 2.61 -2.41 1.75; Zn 66: 0.84 2.63 3.74", "about_this_form": ["A wider search in r²SCAN has since found a lower form at this site and charge.", "Its H is bonded as at charge +1, and metals nearby trap the two further electrons. Except in Ga-rich films with no In, such forms nearly always lie over their site's form at +1 in HSE06, even with the Fermi level at the conduction edge.", "The film doesn't go back once this defect is undone, so its changes include a lasting rearrangement."], "nuclei": [{"nucleus": "²H of atom 173", "is": "an H on metal", "neighbours_(and_how_many_O_each_metal_has)": "Zn at 1.83 Å (3 O), In at 2.00 Å (5 O), Zn at 2.21 Å (4 O); nearest O at 2.62 and 2.67 Å", "C_Q_MHz": {"r²SCAN": 0.036, "LAK": 0.037, "HSE06": 0.038}, "η": {"r²SCAN": 0.41, "LAK": 0.4, "HSE06": 0.43}}, {"nucleus": "¹⁷O of atom 102", "is": "the most changed O within 4 Å", "neighbours_(and_how_many_O_each_metal_has)": "Ga at 1.95 Å (4 O), Ga at 2.02 Å (5 O), Zn at 2.03 Å (4 O), Ga at 2.09 Å (5 O)", "from_the_defect_Å": 2.08, "in_the_perfect_film": "Ga at 1.85 Å (5 O), Ga at 1.86 Å (4 O), Zn at 2.05 Å (5 O), Ga at 2.07 Å (6 O)", "moved_from_there_Å": 0.56, "in_the_perfect_film_in_r²SCAN": {"C_Q_MHz": -2.31, "η": 0.72}, "C_Q_MHz": {"r²SCAN": 1.82, "LAK": 1.78, "HSE06": 1.89}, "η": {"r²SCAN": 0.3, "LAK": 0.31, "HSE06": 0.32}}, {"nucleus": "⁶⁷Zn of atom 62", "is": "the nearest metal to an H on metal", "neighbours": "O at 1.92, 1.96 and 2.05 Å; H at 1.83 Å; nearest metal Ga at 2.61 Å", "from_the_defect_Å": 1.83, "in_the_perfect_film": "O at 1.88, 1.96, 1.96 and 1.97 Å; nearest metal Zn at 2.86 Å", "moved_from_there_Å": 0.23, "in_the_perfect_film_in_r²SCAN": {"C_Q_MHz": 14.8, "η": 0.46}, "C_Q_MHz": {"r²SCAN": -14.1, "LAK": -14.1, "HSE06": -14.4}, "η": {"r²SCAN": 0.89, "LAK": 0.84, "HSE06": 0.82}}, {"nucleus": "⁷¹Ga of atom 16", "is": "a metal with a share of the trapped electrons", "neighbours": "O at 1.86, 1.91 and 2.05 Å; nearest metal Zn at 2.39 Å", "from_the_defect_Å": 3.89, "in_the_perfect_film": "O at 1.82, 1.87, 1.88 and 1.90 Å; nearest metal Ga at 3.10 Å", "moved_from_there_Å": 1.76, "s_electrons_gained_in_r²SCAN": 0.15, "in_the_perfect_film_in_r²SCAN": {"C_Q_MHz": 12.2, "η": 0.83}, "C_Q_MHz": {"r²SCAN": 24.7, "LAK": 25.4, "HSE06": 26.0}, "η": {"r²SCAN": 0.77, "LAK": 0.83, "HSE06": 0.82}}, {"nucleus": "⁶⁷Zn of atom 66", "is": "a metal with a share of the trapped electrons", "neighbours": "O at 1.96, 1.99 and 2.04 Å; nearest metal Ga at 2.39 Å", "from_the_defect_Å": 4.61, "in_the_perfect_film": "O at 1.85, 1.97, 1.99 and 2.07 Å; nearest metal Ga at 2.79 Å", "moved_from_there_Å": 0.33, "s_electrons_gained_in_r²SCAN": 0.05, "in_the_perfect_film_in_r²SCAN": {"C_Q_MHz": 40.1, "η": 0.58}, "C_Q_MHz": {"r²SCAN": 12.1, "LAK": 12.3, "HSE06": 12.4}, "η": {"r²SCAN": 0.39, "LAK": 0.48, "HSE06": 0.56}}], "other_atoms_within_4_Å": {"columns": "the atom (and its neighbours), its distance from the defect in Å, C_Q in MHz in the perfect film in r²SCAN, the same here in r²SCAN, LAK and HSE06, and η here in r²SCAN", "rows": ["Zn 71 (4 O and 1 H, was 5 O) 1.97 -29.1 16.9 17.1 17.1 0.60", "In 10 (5 O and 1 H, was 6 O) 2.00 117 247 244 261 0.84", "Ga 35 (5 O, was 6 O) 2.18 -9.3 18.7 18.8 19.2 0.56", "O 152 (InGa3) 2.48 2.48 4.23 4.02 4.35 0.42", "O 124 (Ga2Zn, was Ga2Zn2) 2.62 -1.56 5.03 4.80 5.09 0.61", "O 141 (Ga2Zn2) 2.69 4.45 3.47 3.37 3.61 0.93", "O 94 (InGaZn) 2.75 3.92 4.43 4.11 4.59 0.42", "O 110 (InGa2) 2.83 5.33 5.52 5.14 5.74 0.36", "O 85 (InGa2Zn, was InGaZn) 2.89 4.71 2.98 2.76 3.11 0.83", "O 101 (Ga2Zn) 2.89 3.49 3.91 3.57 4.07 0.84", "Ga 20 (4 O) 3.01 12.1 9.7 9.9 9.8 0.56", "O 139 (In2Ga2) 3.12 -2.86 2.58 2.50 2.65 0.82", "In 3 (6 O) 3.37 250 -243 -243 -256 0.98", "Ga 53 (4 O) 3.40 -4.3 -7.9 -7.9 -8.3 0.91", "O 162 (InGa2) 3.43 4.95 5.07 4.66 5.36 0.32", "Ga 23 (4 O) 3.45 20.7 16.4 16.4 17.4 0.71", "O 136 (Ga3Zn) 3.71 -3.04 4.37 4.22 4.44 0.30", "Ga 33 (5 O) 3.78 21.5 11.9 12.0 12.3 0.37", "O 119 (InGa2, was Ga3) 3.79 4.97 5.59 5.32 5.78 0.49", "O 93 (Ga4, was Ga3) 3.81 6.08 -4.76 -4.59 -4.85 0.84", "O 157 (Ga2Zn, was InGa2Zn) 3.89 -2.25 3.87 3.55 4.10 0.91", "O 90 (InGaZn) 3.89 5.57 5.63 5.18 5.84 0.41", "Ga 50 (5 O) 3.96 -14.3 7.7 7.7 7.9 0.95"]}, "run_times": ["r²SCAN ground state, with core levels and field gradients, in VASP, 2 runs (174 atoms): 628 to 881 s each on 16 vCPUs (AMD EPYC).", "LAK ground state, with core levels and field gradients, in VASP (174 atoms): 1,023 s on 16 vCPUs (AMD EPYC).", "HSE06 ground state, with core levels and field gradients, in VASP (174 atoms): 3,922 s on 16 vCPUs (AMD EPYC)."]}